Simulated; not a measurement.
{"formula": "KTi2Br6", "space_group": "C2/m", "property": "electric field gradients and quadrupole couplings", "method": {"name": "r²SCAN+U+rVV10 (U = 1.4 eV on Ti)", "program": "dft", "known_error": "In our tests on 74 crystals, none a known magnet or with a U, 83 quadrupole couplings lay typically 10% from the measured ones, but small ones can be far off, and in four salts with nearly degenerate d orbitals Fe's Mössbauer splittings were mostly 1.6 to 3 times too large."}, "notes": ["The gradients are for atoms at rest. Vzz is the tensor's principal value of largest size. A coupling is the size of eQVzz/h, for the isotope's tabulated quadrupole moment Q (Stone, IAEA, INDC(NDS)-0833, 2021). A site's number counts its element's sites in the structure's order.", "The gradients are those of the magnetic state, whose order, uneven filling of the orbitals or slight distortion can give a site a gradient or an asymmetry that the structure's symmetry forbids. Where it makes a site's atoms differ, the largest is given. An NQR line leaves out the hyperfine field of that order, which would split it.", "The remaining notes are on the crystal's structure and ground state.", "In our tests on five chlorides and bromides, the gap in r²SCAN with a U was up to 1.5 eV too narrow.", "r²SCAN+U+rVV10 can choose the wrong magnetic order, or give one to a crystal that really has none.", "With a U, an order of the d orbitals can distort a crystal far more than it really does."], "caution": "The crystal's structure or ground state is in some doubt; see the notes after the results.", "values": {"sites": {"K": {"Vzz_1e21_V_per_m2": -1.32, "asymmetry": 0.21, "isotope": "39K", "quadrupole_coupling_size_MHz": 1.93, "highest_NQR_line_MHz": 0.97}, "Ti": {"Vzz_1e21_V_per_m2": 4.99, "asymmetry": 0.65, "isotope": "49Ti", "quadrupole_coupling_size_MHz": 29.8, "highest_NQR_line_MHz": 6.11}, "Br1": {"Vzz_1e21_V_per_m2": -17.0, "asymmetry": 0.03, "Vzz_axis": "at 90° to its shortest bond (to Ti)", "isotope": "79Br", "quadrupole_coupling_size_MHz": 127, "highest_NQR_line_MHz": 63.6}, "Br2": {"Vzz_1e21_V_per_m2": -15.1, "asymmetry": 0.35, "Vzz_axis": "at 88° to its shortest bond (to Ti)", "isotope": "79Br", "quadrupole_coupling_size_MHz": 113, "highest_NQR_line_MHz": 57.6}}}, "structure": {"cell": {"a": 6.793, "b": 11.47, "c": 7.301, "beta": 90.41}, "sites": [["K", "2a", 0, 0, 0], ["Ti", "4h", 0, 0.341, 0.5], ["Br", "4i", 0.3705, 0, 0.7253], ["Br", "8j", 0.173, 0.1761, 0.2997]], "relaxed_in": "r²SCAN+U+rVV10 (U = 1.4 eV on Ti)", "starting_structure": "a calculated one from the Alexandria database"}, "ground_state": {"method": "r²SCAN+U+rVV10", "program": "dft", "energy_above_hull_meV_per_atom": 20, "magnetic_order": "ferromagnetic", "kind_of_order_is_decided_in_this_method": false}, "notes_on_the_results": {"notes": ["By Löwdin's projections, Br1's p orbital along the axis of Vzz holds 1.93 electrons, and the two across it 1.78 each on average; Br2's p orbital along the axis of Vzz holds 1.93 electrons, and the two across it 1.80 each on average. These counts move charge from anions to cations, so they compare only between sites with like neighbours, and to about 0.03 electron. In our tests an imbalance of under 0.2 electron followed the gradient poorly.", "The remaining notes are on the crystal's structure and ground state.", "The crystal's relaxation began in space group P-31m with 9 atoms in the primitive cell, and didn't keep that symmetry.", "The magnetic order is undecided, since the lowest states are too close to rank with confidence.", "The electrons with a U may settle in several states, and this is the lowest that a search found in this cell."]}, "run_times": {"this_property": ["r²SCAN+U+rVV10 single point with electric field gradients (9 atoms, 192 k-points, spin-polarised): 27 s on 16 vCPUs (Intel Xeon).", "r²SCAN+U+rVV10 single point (9 atoms, 192 k-points, spin-polarised): 39 s on 16 vCPUs (Intel Xeon).", "Together these used 18 vCPU-minutes."]}}